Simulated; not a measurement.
{"material": "amorphous SiO₂/largely crystalline HfO₂ with an oxide layer of 50% Ra and 50% Th", "family": "dipole layers between amorphous silica and largely crystalline hafnia", "design": {"dopant": "Ra", "codopant": "Th", "share": 50}, "added_cations_1e14_per_cm2": {"Ra": 3.63, "Th": 3.63}, "method": "Learned potentials made this structure. NEP89 quenched the two films, and PET-MAD relaxed them, and then, with every mass set to 25 u, melted the middle of the stack at 5000 K, held it at 3200 K for 4.5 ps, cooled it to 1400 K in 9 ps and then to 100 K, and relaxed it. r²SCAN at 500 eV (PAW, Γ point, dipole correction) then relaxed it for up to 12 steps, towards 0.12 eV/Å. Atoms tagged 0 stayed where the potentials put them, and those tagged 2 moved as one body. The undoped stacks' and crystalline oxides' values were calculated beforehand in the DFT code, with the same PAW files. A threshold shift is the vacuum step of a blank, which is the same stack with a layer of HfO₂, less this stack's.", "check_against_measurements": "This method missed its check: for six elements, differences between mean shifts were 0.32 V off, where 0.25 was allowed and predicting no change gives 0.44. That supports a large change's direction, and not its size. The other quantities are unchecked. No measured shift was compared for Ra. No measured shift was compared for Th.", "limits": "There is no silicon channel, gate metal or fixed charge, and the layer was put at the interface by hand. The potentials have no explicit long-range electrostatics. PET-MAD's energies favour large dipoles more than r²SCAN's do, so it probably exaggerates differences between layers. The slab's free faces can set its gap. The melt's height is fixed by an assumed volume for each oxide, which the added thickness mostly repeats.", "note": "This is one small glass. Its step scatters from glass to glass by 0.6 to 1.2 V, depending on the layer, so only the mean of many is a prediction. A state's shares are as the DFT code divides it among the atoms, and another division would give other shares.", "zero_of_the_shifts": "The blank only adds HfO₂ to HfO₂, which should shift nothing, yet its vacuum step lies 0.26 ± 0.05 V from that of the stack with no layer, for an unknown cause. So the zero of these shifts is unsure by about that much, and those from the blank were mostly more negative than the measured ones.", "threshold_shift_of_all_cells_V": {"mean": -0.759, "standard_error": 0.076, "cells": 128, "mean_from_the_stack_with_no_layer": -0.494}, "r2SCAN": {"vacuum_step_hafnia_less_silica_eV": -0.975, "slab_gap_eV": 3.781, "highest_filled_state_shares": {"O": 0.94, "Si": 0.01, "Hf": 0.03, "Ra": 0.0, "Th": 0.01}, "lowest_empty_state_shares": {"O": 0.39, "Si": 0.0, "Hf": 0.53, "Ra": 0.07, "Th": 0.01}, "threshold_shift_V": -0.595, "largest_force_left_eV_per_angstrom": 0.371, "dopants": {"Ra": {"effective_coordination_number": 6.53, "oxygen_bond_angstrom": 2.87, "share_of_its_oxygens_on_Si": 0.38, "share_of_its_oxygens_on_Hf": 0.71}, "Th": {"effective_coordination_number": 5.0, "oxygen_bond_angstrom": 2.299, "share_of_its_oxygens_on_Si": 0.5, "share_of_its_oxygens_on_Hf": 0.5}}, "Si_O_Si_bridges": 41, "oxygens_on_one_Si": 14, "O_O_bonds": 0}, "structure_from_the_learned_potentials": {"cell_angstrom": [10.5, 10.5, 30.0], "elements": "O Si Si O O Si Si O O Si O O O O O O Si Si O O O O O Si O O O O O Si O O Si Si Si O O O O O Si O Si O O Si O Si O O O O O O Si Si Si O Si O Si O O O O O Si Si Si O O O O O O O Hf O O Hf Hf O Hf O Hf O O Hf O O O Hf O O Hf O Hf O O Hf O O O O Hf O O O Hf Hf O O O Hf O Hf O Hf O O O Hf O Hf O Hf O O O Hf O O Hf O O Hf O Hf O O O Hf O O Ra O O Th Th O O O O O O O Th O Ra O Th O Ra Ra", "tags": "01110110100100100000110011110000010110001101001101000110001101001101100012212112121121211212222111121122221221122221211121122112121112212211212211111111111111111111", "positions_angstrom": [[3.617, 1.126, 7.424], [1.988, 4.225, 14.481], [8.584, 0.286, 11.876], [7.039, 0.514, 9.381], [2.63, 7.328, 5.597], [6.882, 4.586, 10.933], [2.854, 2.142, 11.474], [6.095, 4.151, 5.834], [8.745, 7.857, 13.496], [1.507, 3.139, 6.22], [9.418, 0.23, 6.051], [2.12, 8.347, 10.098], [2.141, 4.634, 5.981], [0.182, 6.115, 6.043], [6.124, 3.222, 10.285], [10.441, 2.784, 5.888], [6.279, 2.517, 6.025], [1.749, 6.162, 6.373], [7.219, 9.412, 6.903], [8.988, 1.961, 7.974], [0.495, 8.226, 12.22], [9.218, 0.457, 13.328], [2.459, 2.173, 5.323], [8.832, 9.543, 7.004], [2.966, 5.441, 14.947], [5.062, 8.331, 11.155], [9.021, 6.758, 11.14], [2.478, 6.461, 11.812], [9.32, 8.074, 6.608], [2.61, 7.685, 8.693], [4.846, 8.746, 6.364], [6.202, 2.205, 7.624], [6.778, 5.261, 6.825], [9.398, 8.013, 12.041], [9.443, 6.507, 6.979], [9.161, 1.189, 10.623], [0.627, 1.307, 15.339], [1.699, 2.822, 7.815], [9.465, 6.393, 8.611], [7.808, 2.2, 5.573], [1.686, 5.023, 11.676], [6.057, 5.997, 10.509], [3.26, 8.761, 6.141], [0.494, 5.155, 10.555], [5.09, 1.649, 5.308], [9.194, 1.832, 6.349], [4.281, 1.535, 12.078], [2.07, 8.087, 11.744], [9.324, 9.931, 8.502], [8.377, 4.53, 10.256], [3.969, 6.852, 9.007], [2.619, 8.9, 7.618], [6.53, 4.688, 8.325], [3.025, 1.538, 9.904], [10.499, 2.642, 16.015], [3.077, 2.262, 8.451], [6.088, 8.315, 7.27], [6.265, 6.781, 6.78], [9.521, 5.665, 10.077], [0.884, 3.98, 15.69], [3.602, 1.123, 5.793], [1.726, 1.393, 12.301], [8.343, 5.433, 6.48], [1.749, 6.509, 7.981], [8.696, 9.265, 11.299], [6.83, 4.568, 12.519], [5.746, 3.326, 8.702], [8.633, 0.811, 9.122], [5.252, 7.278, 9.935], [5.972, 8.356, 8.903], [3.092, 10.142, 5.29], [4.138, 3.494, 8.551], [2.849, 2.9, 14.262], [0.284, 7.857, 22.686], [0.333, 9.608, 24.641], [5.77, 8.067, 19.692], [1.699, 9.606, 23.166], [0.022, 7.377, 15.833], [8.528, 4.228, 18.795], [6.948, 2.6, 23.184], [7.609, 9.865, 17.51], [5.536, 0.854, 22.696], [8.219, 2.43, 17.835], [4.493, 1.691, 20.032], [9.539, 4.35, 24.276], [1.259, 8.845, 18.65], [8.391, 9.604, 24.706], [8.673, 4.382, 20.763], [0.038, 2.297, 17.633], [8.059, 4.349, 22.898], [4.028, 3.47, 17.097], [6.947, 6.1, 23.184], [3.134, 9.604, 24.7], [8.393, 6.104, 24.706], [1.698, 2.605, 23.163], [9.589, 9.124, 20.655], [0.404, 7.557, 20.124], [7.07, 1.223, 16.637], [6.897, 6.037, 21.07], [6.951, 9.602, 23.18], [6.263, 2.958, 18.293], [1.652, 9.461, 16.063], [5.577, 2.6, 24.657], [5.532, 4.349, 22.698], [1.697, 6.106, 23.166], [2.814, 7.857, 22.882], [0.807, 0.737, 19.717], [8.062, 7.852, 22.893], [9.538, 7.852, 24.276], [5.466, 3.358, 20.049], [6.958, 9.704, 21.121], [5.533, 7.845, 22.697], [8.392, 2.599, 24.71], [9.54, 0.853, 24.275], [5.578, 6.098, 24.657], [1.067, 0.261, 17.757], [0.282, 4.355, 22.684], [7.727, 7.881, 20.436], [6.008, 5.689, 15.738], [8.127, 8.15, 18.526], [0.335, 2.606, 24.642], [5.173, 10.244, 20.238], [1.854, 6.425, 20.978], [4.281, 4.354, 24.278], [5.577, 9.602, 24.647], [1.55, 7.604, 17.092], [9.85, 2.799, 20.779], [2.816, 0.854, 22.88], [8.359, 0.869, 19.095], [4.281, 7.853, 24.278], [9.352, 6.352, 20.57], [5.626, 10.361, 18.284], [9.658, 0.73, 20.657], [2.812, 4.358, 22.882], [0.334, 6.104, 24.643], [4.782, 1.528, 17.244], [0.287, 0.86, 22.684], [4.282, 0.852, 24.277], [7.131, 2.958, 21.069], [9.607, 10.232, 17.063], [8.064, 0.852, 22.89], [4.25, 5.286, 16.454], [3.135, 2.605, 24.693], [3.135, 6.107, 24.697], [6.156, 7.051, 13.484], [6.948, 0.509, 12.101], [8.918, 3.047, 15.896], [4.232, 7.005, 20.676], [2.661, 0.635, 14.222], [0.545, 6.399, 18.44], [3.61, 9.201, 20.706], [2.876, 9.105, 12.694], [4.598, 0.992, 15.333], [2.668, 3.768, 11.27], [3.296, 6.661, 17.524], [1.128, 4.685, 13.164], [5.371, 0.058, 10.657], [4.219, 4.875, 19.861], [6.704, 2.366, 14.1], [2.877, 1.02, 17.585], [9.826, 9.384, 14.984], [7.708, 8.922, 15.793], [8.504, 6.104, 16.871], [1.651, 3.967, 19.182]]}, "structure_after_r2SCAN": {"cell_angstrom": [10.5, 10.5, 30.0], "elements": "O Si Si O O Si Si O O Si O O O O O O Si Si O O O O O Si O O O O O Si O O Si Si Si O O O O O Si O Si O O Si O Si O O O O O O Si Si Si O Si O Si O O O O O Si Si Si O O O O O O O Hf O O Hf Hf O Hf O Hf O O Hf O O O Hf O O Hf O Hf O O Hf O O O O Hf O O O Hf Hf O O O Hf O Hf O Hf O O O Hf O Hf O Hf O O O Hf O O Hf O O Hf O Hf O O O Hf O O Ra O O Th Th O O O O O O O Th O Ra O Th O Ra Ra", "tags": "01110110100100100000110011110000010110001101001101000110001101001101100012212112121121211212222111121122221221122221211121122112121112212211212211111111111111111111", "positions_angstrom": [[3.617, 1.126, 7.424], [1.803, 4.13, 14.648], [8.577, 0.276, 11.827], [7.05, 0.554, 9.351], [2.63, 7.328, 5.597], [6.839, 4.594, 10.947], [2.808, 2.152, 11.47], [6.095, 4.151, 5.834], [8.447, 7.772, 13.26], [1.507, 3.139, 6.22], [9.418, 0.23, 6.051], [2.04, 8.32, 10.076], [2.141, 4.634, 5.981], [0.182, 6.115, 6.043], [6.079, 3.226, 10.287], [10.441, 2.784, 5.888], [6.279, 2.517, 6.025], [1.749, 6.162, 6.373], [7.219, 9.412, 6.903], [8.988, 1.961, 7.974], [0.276, 8.142, 12.087], [9.329, 0.194, 13.214], [2.459, 2.173, 5.323], [8.832, 9.543, 7.004], [2.512, 5.345, 15.524], [5.028, 8.349, 11.169], [8.816, 6.747, 10.964], [2.353, 6.449, 11.818], [9.32, 8.074, 6.608], [2.61, 7.685, 8.693], [4.846, 8.746, 6.364], [6.202, 2.205, 7.624], [6.778, 5.261, 6.825], [9.164, 7.997, 11.851], [9.443, 6.507, 6.979], [9.205, 1.19, 10.604], [0.434, 1.02, 15.213], [1.699, 2.822, 7.815], [9.465, 6.393, 8.611], [7.808, 2.2, 5.573], [1.593, 4.996, 11.757], [6.026, 5.995, 10.495], [3.26, 8.761, 6.141], [0.389, 5.118, 10.642], [5.09, 1.649, 5.308], [9.194, 1.832, 6.349], [4.22, 1.54, 12.083], [1.882, 8.039, 11.707], [9.324, 9.931, 8.502], [8.325, 4.456, 10.242], [3.969, 6.852, 9.007], [2.619, 8.9, 7.618], [6.53, 4.688, 8.325], [3.01, 1.554, 9.899], [10.222, 2.311, 15.868], [3.077, 2.262, 8.451], [6.088, 8.315, 7.27], [6.265, 6.781, 6.78], [9.449, 5.606, 10.055], [0.565, 3.681, 15.634], [3.602, 1.123, 5.793], [1.638, 1.393, 12.218], [8.343, 5.433, 6.48], [1.749, 6.509, 7.981], [8.501, 9.281, 11.129], [6.766, 4.579, 12.524], [5.746, 3.326, 8.702], [8.646, 0.814, 9.121], [5.247, 7.293, 9.957], [5.972, 8.356, 8.903], [3.092, 10.142, 5.29], [4.138, 3.494, 8.551], [2.746, 2.894, 14.31], [0.104, 7.451, 22.36], [0.153, 9.203, 24.314], [5.599, 7.826, 19.448], [1.519, 9.201, 22.84], [-0.138, 7.006, 15.516], [8.23, 3.824, 18.538], [6.768, 2.194, 22.858], [7.338, 9.445, 17.326], [5.356, 0.449, 22.37], [7.967, 2.003, 17.609], [4.242, 1.537, 19.898], [9.359, 3.945, 23.95], [1.058, 8.397, 18.356], [8.211, 9.198, 24.38], [8.537, 3.978, 20.46], [-0.274, 1.893, 17.459], [7.879, 3.944, 22.571], [3.66, 3.083, 17.049], [6.767, 5.695, 22.858], [2.954, 9.199, 24.374], [8.213, 5.698, 24.38], [1.518, 2.2, 22.837], [9.405, 8.692, 20.349], [0.184, 7.091, 19.746], [6.838, 0.806, 16.438], [6.744, 5.578, 20.754], [6.771, 9.196, 22.853], [6.002, 2.57, 18.049], [1.432, 9.083, 15.826], [5.397, 2.194, 24.33], [5.352, 3.944, 22.372], [1.517, 5.701, 22.839], [2.634, 7.451, 22.556], [0.589, 0.305, 19.477], [7.882, 7.446, 22.566], [9.358, 7.447, 23.95], [5.343, 3.133, 19.803], [6.828, 9.364, 20.837], [5.353, 7.44, 22.371], [8.212, 2.194, 24.383], [9.36, 0.448, 23.948], [5.398, 5.693, 24.33], [0.839, -0.203, 17.534], [0.102, 3.95, 22.358], [7.524, 7.474, 20.158], [5.648, 5.284, 15.852], [7.962, 7.71, 18.275], [0.155, 2.2, 24.315], [4.995, 10.063, 20.12], [1.656, 6.011, 20.641], [4.101, 3.948, 23.952], [5.397, 9.197, 24.321], [1.432, 7.132, 16.745], [9.683, 2.37, 20.484], [2.636, 0.449, 22.554], [8.096, 0.456, 18.879], [4.101, 7.447, 23.952], [9.167, 5.925, 20.262], [5.366, 10.098, 18.161], [9.418, 0.291, 20.394], [2.632, 3.953, 22.556], [0.154, 5.698, 24.316], [4.522, 1.199, 17.101], [0.107, 0.454, 22.358], [4.102, 0.447, 23.95], [6.966, 2.536, 20.768], [9.346, 9.837, 16.889], [7.884, 0.447, 22.563], [4.096, 4.994, 16.907], [2.955, 2.2, 24.366], [2.955, 5.701, 24.371], [5.893, 6.981, 13.668], [6.981, 0.654, 12.096], [8.651, 2.699, 15.696], [3.843, 6.854, 20.049], [2.44, 0.515, 14.14], [0.414, 5.942, 18.065], [3.401, 9.041, 20.495], [2.641, 9.045, 12.694], [4.374, 0.712, 15.185], [2.604, 3.778, 11.31], [3.283, 6.726, 17.691], [1.102, 4.717, 13.277], [5.42, 0.1, 10.687], [4.323, 4.749, 19.104], [6.246, 2.461, 14.092], [2.612, 0.652, 17.384], [9.619, 9.008, 14.822], [7.401, 8.48, 15.633], [8.407, 5.644, 16.555], [1.512, 3.228, 18.893]]}, "run_times": ["melt and quench of 2 cells with the learned potential PET-MAD, 64 runs (164 atoms): 2,146 to 8,077 s each on 4 vCPUs (AMD EPYC, Intel Xeon).", "r²SCAN relaxation, 128 runs (164 atoms): 296 to 2,464 s each on 16 vCPUs (AMD EPYC, Intel Xeon).", "HSE06 single point, 4 runs (164 atoms): 992 to 1,272 s each on 16 vCPUs (Intel Xeon)."]}